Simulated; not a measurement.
{"material": "P-3m1 PtTe₂(0001) on P2₁/m NbSe₃(10-1)", "family": "joints between two conductors", "design": {"substrate": "NbSe3", "film": "PtTe2", "fit": 1}, "method": "One abrupt interface between two stoichiometric slabs in vacuum, at 0 K, with the film strained to the substrate. Indices are on the axes of each space group's standard setting. Each crystal was relaxed beforehand in r²SCAN+rVV10 in VASP. The learned potential PET-MAD ranked its faces and endings, and with D3 chose the arrangement, and but for magnetic metals and some other magnets set the film's thinning and inner displacements and each slab's far face, which DFT holds as they are. r²SCAN+rVV10 in our DFT code (PAW, 480 eV, dipole correction) relaxed up to 6 Å on each side of the interface, and the same atoms of each slab alone, for up to three pairs of endings. The values are those of the pair with the highest work of separation less the cost of its two cuts, which is the potential's less what the bare slabs gain in DFT.", "check_against_measurements": {"summary": "The works were compared with published values for 30 pairs. The 6 pairs of solid elements, whose values rest on estimated surface energies, were 0.27 J/m² off (root mean square), but the 24 of a metal on a carbide, nitride or boride, mostly measured as liquid drops and then raised by 28% (the median by which the solid metals' calculated surface energies exceed their liquids' measured surface tensions), were 1.3 J/m² too high on average, and their differences hardly beat predicting none (1.15 against 1.26 J/m²). The work functions of 41 faces, nearly all of elements, were 0.31 eV off, and 0.11 eV too low on average. Works between other compounds, and the distance, are unchecked. About a fifth of the library was added after this comparison: most of its magnets, ordered alloys and semimetals, every crystal of over 24 atoms, and those with Pr, Nd or a noble gas.", "properties": {"work of separation": {"bar": "missed, with an error in a change of 1.18 J/m², against a bar of 0.45 and 1.44 for predicting no change", "least_change_taken_as_resolved": "1.45 J/m²"}, "contact potential": {"bar": "missed, with an error in a change of 0.41 eV, against a bar of 0.30 and 0.82 for predicting no change", "least_change_taken_as_resolved": "0.45 eV"}}}, "warnings": ["Nothing tests how far the two crystals would react in time, or whether this interface could be grown. Other faces, endings or oxygen contents can give very different values."], "substrate": {"formula": "NbSe3", "space_group": "P2_1/m", "lattice_lengths_A": [10.082, 3.496, 15.575], "face": "(10-1)", "cells_in_the_ending": 1, "outer_planes_before_relaxing": "Se, Se₄ at 0.9 Å, Se at 1.5 Å, Nb₂ at 2.1 Å", "on_the_relaxed_bare_face": "each element's outermost atom lies at a depth of 0.0 Å for Se and 2.0 Å for Nb", "bare_work_function_eV": 4.75}, "film": {"formula": "PtTe2", "space_group": "P-3m1", "lattice_lengths_A": [4.042, 4.042, 5.304], "face": "(0001)", "cells_in_the_ending": 1, "outer_planes_before_relaxing": "Te, Pt at 1.4 Å, Te at 2.7 Å", "on_the_relaxed_bare_face": "each element's outermost atom lies at a depth of 0.0 Å for Te and 1.4 Å for Pt", "note": "The lattice lengths are the unstrained crystal's, and the bare levels the strained film's.", "bare_work_function_eV": 4.47}, "fit": "8 cells of PtTe₂(0001) on 2 of NbSe₃(10-1), with [1-100] along [010], in 109.9 Å² and 168 atoms; the film is strained by −0.1% and −2.8% in the plane and +2.6% along its normal", "values": {"work_of_separation_J_per_m2": 0.3, "shortest_distance_across_A": 3.29, "contact_potential_eV": -0.28}, "standard_errors": {}, "definitions": {"work_of_separation_J_per_m2": "The energy to part the interface into two relaxed slabs, with the film still strained.", "shortest_distance_across_A": "The shortest distance between an atom of the substrate and one of the film.", "contact_potential_eV": "The film's work function less the substrate's, on the bare faces that join."}, "search": ["the learned potential PET-MAD, with D3's dispersion, relaxed 32 placings, and has a work of separation of 0.32 J/m² for this one", "NbSe₃ ends, before relaxing and in one cell of its face, in Se, Se₄ at 0.9 Å, Se at 1.5 Å, Nb₂ at 2.1 Å", "PtTe₂ ends, before relaxing and in one cell of its face, in Te, Pt at 1.4 Å, Te at 2.7 Å"], "other_endings": [], "bonding": "shortest distance across 3.29 Å (Te–Se, the film's atom first); contacts within 1.17 times their covalent radii and 0.7 Å of both atoms' shortest: none", "structure": {"cell_A": [[6.992, 0.0, 0.0], [0.0, 15.713, 0.0], [0.0, 0.0, 48.0]], "symbols": "Se Se Se Se Se Se Nb Nb Nb Se Se Se Se Se Se Nb Nb Nb Se Se Se Se Se Se Se Se Se Se Se Se Nb Nb Nb Se Se Se Se Se Se Nb Nb Nb Se Se Se Se Se Se Se Se Se Se Se Se Nb Nb Nb Se Se Se Se Se Se Nb Nb Nb Se Se Se Se Se Se Se Se Se Se Se Se Nb Nb Nb Se Se Se Se Se Se Nb Nb Nb Se Se Se Se Se Se Te Pt Te Te Pt Te Te Pt Te Te Pt Te Te Pt Te Te Pt Te Te Pt Te Te Pt Te Te Pt Te Te Pt Te Te Pt Te Te Pt Te Te Pt Te Te Pt Te Te Pt Te Te Pt Te Te Pt Te Te Pt Te Te Pt Te Te Pt Te Te Pt Te Te Pt Te Te Pt Te Te Pt Te", "substrate_atoms": 96, "positions_from_the_learned_potential_A": [[0.87, 10.44, 7.04], [2.62, 0.29, 7.84], [2.63, 3.04, 7.84], [2.62, 13.09, 7.97], [2.62, 5.49, 8.09], [0.87, 8.61, 8.55], [2.62, 10.56, 9.03], [0.87, 14.64, 9.24], [0.88, 4.13, 9.52], [0.87, 1.55, 10.44], [0.87, 11.93, 10.44], [0.87, 6.61, 10.72], [2.62, 14.7, 11.22], [2.62, 9.36, 11.51], [2.62, 4.04, 11.51], [2.62, 1.46, 12.41], [2.62, 6.66, 12.71], [0.87, 10.73, 12.92], [2.62, 12.69, 13.36], [0.87, 0.09, 13.84], [0.87, 8.2, 14.0], [0.87, 2.55, 14.11], [0.87, 5.29, 14.13], [2.62, 10.88, 14.9], [0.87, 13.8, 16.52], [2.62, 3.68, 17.3], [2.62, 6.41, 17.32], [2.62, 0.76, 17.43], [2.62, 8.88, 17.59], [0.87, 11.99, 18.07], [2.62, 13.95, 18.51], [0.87, 2.31, 18.72], [0.87, 7.5, 19.01], [0.87, 4.93, 19.91], [0.88, 15.33, 19.9], [0.87, 9.98, 20.22], [2.62, 2.36, 20.72], [2.64, 12.76, 20.98], [2.62, 7.41, 21.0], [2.6, 4.83, 21.89], [2.64, 10.05, 22.2], [0.91, 14.15, 22.36], [2.64, 0.4, 22.84], [0.86, 3.48, 23.36], [0.88, 11.62, 23.43], [0.87, 5.92, 23.61], [0.87, 8.7, 23.58], [2.64, 14.27, 24.36], [4.37, 10.44, 7.04], [6.12, 0.29, 7.84], [6.12, 3.04, 7.84], [6.12, 13.09, 7.97], [6.12, 5.49, 8.09], [4.37, 8.61, 8.55], [6.12, 10.56, 9.03], [4.37, 14.64, 9.24], [4.37, 4.13, 9.52], [4.37, 1.55, 10.44], [4.37, 11.93, 10.44], [4.37, 6.61, 10.72], [6.12, 14.7, 11.22], [6.12, 9.36, 11.51], [6.12, 4.04, 11.51], [6.12, 1.46, 12.41], [6.12, 6.66, 12.71], [4.37, 10.73, 12.92], [6.12, 12.69, 13.36], [4.37, 0.09, 13.84], [4.37, 8.2, 14.0], [4.37, 2.55, 14.11], [4.37, 5.29, 14.13], [6.12, 10.88, 14.9], [4.37, 13.8, 16.52], [6.12, 3.68, 17.3], [6.12, 6.41, 17.32], [6.12, 0.76, 17.43], [6.12, 8.88, 17.59], [4.37, 11.99, 18.07], [6.12, 13.95, 18.51], [4.37, 2.31, 18.72], [4.37, 7.5, 19.01], [4.37, 4.93, 19.92], [4.37, 15.33, 19.91], [4.37, 9.98, 20.21], [6.12, 2.37, 20.71], [6.13, 12.77, 20.98], [6.12, 7.42, 21.0], [6.12, 4.83, 21.89], [6.11, 10.05, 22.2], [4.38, 14.15, 22.38], [6.14, 0.4, 22.82], [4.36, 3.49, 23.35], [4.37, 11.63, 23.46], [4.36, 5.92, 23.57], [4.36, 8.7, 23.63], [6.17, 14.27, 24.34], [3.77, 4.29, 40.96], [2.59, 2.33, 39.55], [4.9, 2.33, 38.15], [3.67, 4.3, 35.45], [2.49, 2.33, 34.05], [4.81, 2.33, 32.65], [3.59, 4.29, 29.91], [2.39, 2.33, 28.55], [4.7, 2.3, 27.12], [3.77, 8.22, 40.96], [2.59, 6.25, 39.55], [4.9, 6.25, 38.15], [3.67, 8.22, 35.45], [2.49, 6.26, 34.05], [4.81, 6.26, 32.65], [3.59, 8.22, 29.89], [2.4, 6.25, 28.51], [4.71, 6.26, 27.1], [0.28, 6.25, 40.96], [6.08, 4.29, 39.55], [1.4, 4.29, 38.15], [0.17, 6.26, 35.45], [5.98, 4.3, 34.05], [1.31, 4.3, 32.65], [0.09, 6.25, 29.89], [5.9, 4.29, 28.51], [1.23, 4.27, 27.1], [3.77, 12.15, 40.96], [2.59, 10.18, 39.55], [4.9, 10.18, 38.15], [3.67, 12.15, 35.45], [2.49, 10.19, 34.05], [4.81, 10.19, 32.65], [3.55, 12.12, 29.96], [2.4, 10.18, 28.51], [4.72, 10.2, 27.1], [0.28, 10.18, 40.96], [6.08, 8.22, 39.55], [1.4, 8.22, 38.15], [0.17, 10.19, 35.45], [5.98, 8.23, 34.05], [1.31, 8.22, 32.65], [0.09, 10.16, 29.91], [5.9, 8.22, 28.5], [1.22, 8.21, 27.09], [3.77, 0.36, 40.96], [2.59, 14.11, 39.55], [4.9, 14.11, 38.15], [3.67, 0.37, 35.45], [2.49, 14.12, 34.05], [4.81, 14.12, 32.65], [3.55, 0.38, 29.99], [2.35, 14.11, 28.63], [4.64, 14.11, 27.26], [0.28, 14.11, 40.96], [6.08, 12.15, 39.55], [1.4, 12.15, 38.15], [0.17, 14.12, 35.45], [5.98, 12.15, 34.05], [1.31, 12.15, 32.65], [0.04, 14.11, 30.0], [5.87, 12.14, 28.58], [1.19, 12.18, 27.16], [0.28, 2.32, 40.96], [6.08, 0.36, 39.55], [1.4, 0.36, 38.15], [0.17, 2.33, 35.45], [5.98, 0.37, 34.05], [1.31, 0.37, 32.65], [0.08, 2.34, 29.93], [5.87, 0.36, 28.6], [1.18, 0.35, 27.18]], "relaxed_positions_A": [[0.87, 10.44, 7.04], [2.62, 0.29, 7.84], [2.63, 3.04, 7.84], [2.62, 13.09, 7.97], [2.62, 5.49, 8.09], [0.87, 8.61, 8.55], [2.62, 10.56, 9.03], [0.87, 14.64, 9.24], [0.88, 4.13, 9.52], [0.87, 1.55, 10.44], [0.87, 11.93, 10.44], [0.87, 6.61, 10.72], [2.62, 14.7, 11.22], [2.62, 9.36, 11.51], [2.62, 4.04, 11.51], [2.62, 1.46, 12.41], [2.62, 6.66, 12.71], [0.87, 10.73, 12.92], [2.62, 12.69, 13.36], [0.87, 0.09, 13.84], [0.87, 8.2, 14.0], [0.87, 2.55, 14.11], [0.87, 5.29, 14.13], [2.62, 10.88, 14.9], [0.87, 13.8, 16.52], [2.62, 3.68, 17.3], [2.62, 6.41, 17.32], [2.62, 0.76, 17.43], [2.62, 8.88, 17.59], [0.87, 11.99, 18.07], [2.62, 13.95, 18.51], [0.87, 2.31, 18.72], [0.87, 7.5, 19.01], [0.87, 4.93, 19.93], [0.88, 15.33, 19.93], [0.88, 9.99, 20.19], [2.62, 2.37, 20.73], [2.64, 12.76, 20.99], [2.62, 7.42, 21.01], [2.61, 4.85, 21.95], [2.62, 10.05, 22.18], [0.9, 14.14, 22.4], [2.64, 0.39, 22.87], [0.87, 3.47, 23.36], [0.88, 11.6, 23.47], [0.87, 5.99, 23.61], [0.87, 8.69, 23.61], [2.64, 14.25, 24.4], [4.37, 10.44, 7.04], [6.12, 0.29, 7.84], [6.12, 3.04, 7.84], [6.12, 13.09, 7.97], [6.12, 5.49, 8.09], [4.37, 8.61, 8.55], [6.12, 10.56, 9.03], [4.37, 14.64, 9.24], [4.37, 4.13, 9.52], [4.37, 1.55, 10.44], [4.37, 11.93, 10.44], [4.37, 6.61, 10.72], [6.12, 14.7, 11.22], [6.12, 9.36, 11.51], [6.12, 4.04, 11.51], [6.12, 1.46, 12.41], [6.12, 6.66, 12.71], [4.37, 10.73, 12.92], [6.12, 12.69, 13.36], [4.37, 0.09, 13.84], [4.37, 8.2, 14.0], [4.37, 2.55, 14.11], [4.37, 5.29, 14.13], [6.12, 10.88, 14.9], [4.37, 13.8, 16.52], [6.12, 3.68, 17.3], [6.12, 6.41, 17.32], [6.12, 0.76, 17.43], [6.12, 8.88, 17.59], [4.37, 11.99, 18.07], [6.12, 13.95, 18.51], [4.37, 2.31, 18.72], [4.37, 7.5, 19.01], [4.37, 4.93, 19.94], [4.37, 15.33, 19.93], [4.37, 9.99, 20.19], [6.12, 2.37, 20.73], [6.13, 12.76, 20.99], [6.12, 7.42, 21.01], [6.12, 4.85, 21.95], [6.12, 10.05, 22.17], [4.38, 14.14, 22.42], [6.14, 0.39, 22.85], [4.36, 3.48, 23.36], [4.37, 11.6, 23.48], [4.36, 5.99, 23.58], [4.37, 8.69, 23.62], [6.17, 14.25, 24.38], [3.66, 4.28, 40.94], [2.47, 2.32, 39.52], [4.78, 2.32, 38.13], [3.55, 4.29, 35.42], [2.37, 2.33, 34.02], [4.69, 2.33, 32.63], [3.59, 4.29, 29.92], [2.38, 2.33, 28.57], [4.69, 2.3, 27.14], [3.66, 8.21, 40.94], [2.47, 6.25, 39.52], [4.78, 6.25, 38.13], [3.55, 8.22, 35.42], [2.37, 6.26, 34.02], [4.69, 6.25, 32.63], [3.59, 8.22, 29.92], [2.4, 6.25, 28.55], [4.7, 6.26, 27.14], [0.16, 6.25, 40.94], [5.97, 4.28, 39.52], [1.29, 4.28, 38.13], [0.06, 6.25, 35.42], [5.87, 4.29, 34.02], [1.19, 4.29, 32.63], [0.09, 6.25, 29.91], [5.89, 4.29, 28.54], [1.21, 4.28, 27.13], [3.66, 12.14, 40.94], [2.47, 10.18, 39.52], [4.78, 10.18, 38.13], [3.55, 12.15, 35.42], [2.37, 10.18, 34.02], [4.69, 10.18, 32.63], [3.56, 12.13, 29.98], [2.39, 10.18, 28.57], [4.7, 10.2, 27.15], [0.16, 10.18, 40.94], [5.97, 8.21, 39.52], [1.29, 8.21, 38.13], [0.06, 10.18, 35.42], [5.87, 8.22, 34.02], [1.19, 8.22, 32.63], [0.09, 10.16, 29.95], [5.89, 8.22, 28.56], [1.2, 8.22, 27.14], [3.66, 0.35, 40.94], [2.47, 14.1, 39.52], [4.78, 14.1, 38.13], [3.55, 0.36, 35.42], [2.37, 14.11, 34.02], [4.69, 14.11, 32.63], [3.56, 0.38, 29.99], [2.34, 14.11, 28.65], [4.63, 14.1, 27.28], [0.16, 14.1, 40.94], [5.97, 12.14, 39.52], [1.29, 12.14, 38.13], [0.06, 14.11, 35.42], [5.87, 12.15, 34.02], [1.19, 12.15, 32.63], [0.04, 14.11, 30.01], [5.87, 12.14, 28.62], [1.17, 12.17, 27.19], [0.16, 2.32, 40.94], [5.97, 0.36, 39.52], [1.29, 0.36, 38.13], [0.06, 2.33, 35.42], [5.87, 0.36, 34.02], [1.19, 0.36, 32.63], [0.08, 2.34, 29.94], [5.86, 0.36, 28.62], [1.16, 0.36, 27.19]], "largest_force_eV_per_A": 0.076}, "run_times": ["structure search with the learned potential PET-MAD and D3 (168 atoms): 147 s on 16 vCPUs (AMD EPYC).", "r²SCAN+rVV10 relaxation of a slab in our DFT code, 3 runs (72 to 168 atoms): 106 to 632 s each on 16 vCPUs (AMD EPYC, Intel Xeon).", "r²SCAN+rVV10 single point of a slab in our DFT code, 3 runs (72 to 168 atoms): 159 to 1,819 s each on 16 vCPUs (Intel Xeon)."]}